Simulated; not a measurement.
{"stack_from_the_bottom_up": "Ti(0001) | Mo(110)", "subject": "The electrical resistance and the adhesion of a clean, sharp join of two conductors, as at the floor of a via in a chip's wiring.", "series": ["Joins of Ti(0001) and Mo(110) (what changes is the share of the two first planes' atoms that have changed places)", "Sharp joins with Ti(0001) (what changes is the other conductor, and with it the match of the lattices)", "Sharp joins with Mo(110) (what changes is the other conductor, and with it the match of the lattices)"], "method": {"structure": "Plane-wave PAW r²SCAN in our DFT code, at 0 K, with a smooth cutoff centred on 450 eV and no spin–orbit coupling. The slab has 146 atoms and 105 Å², with vacuum beyond it and a dipole correction. Its crystals share one plane lattice, at which each bulk was relaxed along the normal. Each lead's outer planes keep that bulk's spacing, and the upper ones move as one block. The rest was relaxed with 8 k-points in the plane and 0.2 eV of Gaussian smearing, with spin. The candidate forms were ranked without spin, and only the lowest few were tried with it.", "search": "The learned potentials PET-MAD-XS and PET-MAD proposed forms, in 450 relaxations and short anneals. Those varied each crystal's translation and twin, and the number of each lead's atoms at its face (by whole formula units), which come from or go to its bulk. 2 of 2 independent searches ended within 0.01 J/m² of PET-MAD's lowest. r²SCAN relaxed 3 forms, and the lowest that kept both leads' crystals whole is given. The faces, their terminations and orientation, and the repeat were chosen, and not searched. The interfaces were kept sharp, so mixing and reaction weren't tried.", "resistance": "Landauer transmission at zero bias between two semi-infinite perfect crystals, from plane-wave PAW DFT in our DFT code, in r²SCAN, PBEsol and LDA, all on one structure. The junction's potential comes from a slab of 291 atoms, with about 15 Å or more of each crystal, k-points that span 38 Å or more, a Gaussian smearing of 0.1 eV and no search for lower electronic states. Each crystal's potential comes from a bulk run of its own. The plane waves fade out smoothly around 450 eV in r²SCAN, 330 eV in PBEsol and 450 eV in LDA. The conductance per area, G, is averaged over the electrons' energies at 300 K, with the atoms at rest, and is summed over 50 inequivalent k-points in r²SCAN, on a fixed mesh of 12×8. With G₁ and G₂ the perfect crystals' ballistic conductances, the specific resistance is 1/G − (1/G₁ + 1/G₂)/2, a formula that takes the arriving electrons' directions to be randomised. G is both spins' sum, as if they mixed freely in the crystals. 1 fΩ m² is 10⁻¹⁵ Ω m².", "adhesion": "The work of adhesion parts two materials. A bare lead is left with a perfect, pure face, for which any atoms come from or go to its bulk. Each half keeps the stack's plane lattice, and was shaken and relaxed by r²SCAN, with no search for reconstructions. The energies are single points with 18 k-points and 0.15 eV of smearing, extrapolated to none, each with a search for lower electronic states, which tries other magnetic orders in r²SCAN only. PBEsol and RPBE use r²SCAN's structures, scaled evenly to their own mean volume of the two leads."}, "checks_and_errors": {"resistance": "This method missed its lab check. On sharp joins of 27 pairs of elemental metals, the main method differed from the resistances measured in cold, mostly sputtered multilayers by a factor of 1.8 on average, with 16 too high, and several off by over threefold. A magnet counted by a quarter of the sum of its two spins' resistances. Without the 4 pairs that mix most in those samples the mean factor was 1.6. Where two pairs' measurements differ by over 75%, it ordered them rightly 83% of the time. Through a layer of h-BN it was many orders of magnitude under the one measurement, whose transferred sheet may not have been in clean contact. We found no usable measurement for a conducting liner, a residue or a compound's join. As a second code, SIESTA with TBtrans repeated 88 of our smaller junctions in PBEsol, on the same structures and by the same formula. Of those, 53 had a liner or residue, and 81 were drawn at random. It gave no result on 2 more. It hadn't finished 2 more. Our DFT code's whole resistance differed from SIESTA's by a median 1.9%, and by at most 17%.", "adhesion": "Works of adhesion missed our lab check, on 12 similar pairs, nearly all with Cu. Clean cells at 0 K differed from the measurements, most of which were made hot, by 99% of their size on average (10 too high).", "our_tests_of_these_stacks": "In 12 stacks, longer leads with refined k-points moved the resistance by under 4%, but by 9% through graphene. In eight, denser k-points moved the work by under 1%. Relaxing 4 Å more of each lead moved the work by up to 3%, and the resistance by up to 4% in six joins and by 5, 9 and 21% through three crystalline films. In 12 joins drawn at random, a search of twice the effort from another seed found a form over 0.01 J/m² lower once, by 0.02 J/m². Another orientation can change both values far more.", "limits": "A real join is often rough, mixed or contaminated. A small repeat has no widely spaced misfit dislocations, and fixes the crystals' orientation and strain."}, "layers_in_r²SCAN": {"lower Ti": {"crystal": "hcp", "surface_cells": 14, "principal_strains_in_the_plane_percent": [0.7, -0.3], "strain_along_the_normal_percent": -0.2}, "upper Mo": {"crystal": "bcc", "surface_cells": 15, "principal_strains_in_the_plane_percent": [0.3, -0.7], "strain_along_the_normal_percent": 0.2, "least_angle_between_its_closest_rows_and_those_of_the_crystal_below_deg": 0}, "atoms_added_to_the_lower_and_the_upper_lead's_perfect_face": [1, 0]}, "resistance": {"by_method": {"r²SCAN": {"specific_resistance_fOhm_m2": 2.35, "conductance_per_fOhm_m2": 0.285, "perfect_crystal's_ballistic_conductance_per_fOhm_m2": {"lower Ti": 0.69, "upper Mo": 1.15}, "percent_of_channels_reflected": {"lower Ti": 58.7, "upper Mo": 75.2}, "percent_that_must_reflect_for_want_of_a_channel_at_the_same_wavevector_of_this_cell": {"lower Ti": 2.0, "upper Mo": 41.0}, "specific_resistance_by_spin_fOhm_m2": {"up": 4.35, "down": 5.1}, "change_in_the_resistance_on_every_other_k_point_percent": -0.1}, "PBEsol": {"specific_resistance_fOhm_m2": 2.32, "conductance_per_fOhm_m2": 0.2909, "perfect_crystal's_ballistic_conductance_per_fOhm_m2": {"lower Ti": 0.716, "upper Mo": 1.2}, "percent_of_channels_reflected": {"lower Ti": 59.4, "upper Mo": 75.7}, "percent_that_must_reflect_for_want_of_a_channel_at_the_same_wavevector_of_this_cell": {"lower Ti": 3.0, "upper Mo": 42.0}, "specific_resistance_by_spin_fOhm_m2": {"up": 4.64, "down": 4.65}, "change_in_the_resistance_on_every_other_k_point_percent": 1.2}, "LDA": {"specific_resistance_fOhm_m2": 2.33, "conductance_per_fOhm_m2": 0.291, "perfect_crystal's_ballistic_conductance_per_fOhm_m2": {"lower Ti": 0.724, "upper Mo": 1.22}, "percent_of_channels_reflected": {"lower Ti": 59.8, "upper Mo": 76.1}, "percent_that_must_reflect_for_want_of_a_channel_at_the_same_wavevector_of_this_cell": {"lower Ti": 3.0, "upper Mo": 42.0}, "specific_resistance_by_spin_fOhm_m2": {"up": 4.66, "down": 4.66}, "change_in_the_resistance_on_every_other_k_point_percent": 2.0}}, "range_across_methods_as_percent_of_their_mean": 1.1, "what_it_adds_to_a_via_of_10_by_10_nm_in_r²SCAN_ohm": 23.5, "specific_resistance_if_the_join_scattered_every_electron_at_random_from_r²SCAN's_leads_fOhm_m2": 1.16, "spin": "r²SCAN's resistance is with spin, and with moments of up to 0.8 μB at or near the join. Without spin the same structure has 2.35 fΩ m² (within 1%). PBEsol and LDA lost those moments, which may be an artefact of r²SCAN, so the value without spin is the one to compare across methods.", "r²SCAN_without_spin": {"specific_resistance_fOhm_m2": 2.35, "conductance_per_fOhm_m2": 0.2847, "perfect_crystal's_ballistic_conductance_per_fOhm_m2": {"lower Ti": 0.69, "upper Mo": 1.15}, "percent_of_channels_reflected": {"lower Ti": 58.8, "upper Mo": 75.3}, "percent_that_must_reflect_for_want_of_a_channel_at_the_same_wavevector_of_this_cell": {"lower Ti": 2.0, "upper Mo": 41.0}, "change_in_the_resistance_on_every_other_k_point_percent": -1.1, "doubts": ["Some of these results are doubtful; see the notes after them."], "notes_on_the_results": {"doubts": ["In r²SCAN: a crystal's potential in the slab strays from its bulk's by over 0.15 eV somewhere, so the slab may be too short."]}}}, "adhesion": {"lower Ti | upper Mo": {"work_of_adhesion_J_m2": {"r²SCAN": 4.85, "PBEsol": 5.24, "RPBE": 4.3}, "work_functions_of_the_parted_faces_in_r²SCAN_eV": {"lower half": 4.02, "upper half": 4.55}}}, "with_copper_for_comparison": {"Ti(0001) | Cu(111)": {"specific_resistance_fOhm_m2": {"r²SCAN": 4.8, "PBEsol": 4.22, "LAK": 5.12}, "work_of_adhesion_J_m2": {"r²SCAN": 3.36, "PBEsol": 3.66, "RPBE": 2.77}}, "Cu(111) | Mo(110)": {"specific_resistance_fOhm_m2": {"r²SCAN": 1.46, "PBEsol": 1.39, "LAK": 1.53}, "work_of_adhesion_J_m2": {"r²SCAN": 3.58, "PBEsol": 3.82, "RPBE": 2.85}}}, "bonds_and_charges_in_r²SCAN": {"lower Ti | upper Mo": {"spacing_of_the_two_first_layers_A": 2.24, "their_ranges_of_heights_A": [0.14, 0.05], "pairs_of_the_two_materials": {"Ti-Mo": {"shortest_A": 2.66, "within_3.48_A": {"per_nm2": 57.2, "mean_A": 2.94}}}, "atoms_at_the_interface": {"lower Ti": {"Ti": {"atoms": 15, "mean_hirshfeld_moment_muB": 0.25}}, "upper Mo": {"Mo": {"atoms": 15, "mean_hirshfeld_moment_muB": 0.0}}}}, "the leads' deeper relaxed planes": {"lower Ti": {"Ti": {"atoms": 28, "mean_hirshfeld_moment_muB": 0.03}}, "upper Mo": {"Mo": {"atoms": 30, "mean_hirshfeld_moment_muB": 0.0}}}}, "notes": ["In r²SCAN, PBEsol and LDA: a crystal's potential in the slab strays from its bulk's by over 0.15 eV somewhere, so the slab may be too short.", "In PBEsol and LDA: some or all of the moments that the run started with faded.", "The largest moment between the leads is 0.8 μB in r²SCAN, 0.0 μB in PBEsol and 0.0 μB in LDA.", "r²SCAN found moments of up to 1.6 μB in the stack and 1.5 μB in the lower half, counting the slab's far faces.", "PBEsol found moments of up to 0.8 μB in the stack and 0.8 μB in the lower half, counting the slab's far faces.", "RPBE found moments of up to 1.2 μB in the stack and 1.1 μB in the lower half, counting the slab's far faces."], "structure": {"about": "The relaxed slab. Its first 28 atoms and its next 30 are perfect crystal, which the lower and the upper lead continue.", "cell_A": [[7.7425, 0.0, 0.0], [0.0, 13.5482, 0.0], [0.0, 0.0, 34.0]], "atoms_A": [["Ti", 0.008, -0.005, 8.816], ["Ti", 0.561, 2.898, 8.816], ["Ti", 1.114, 5.801, 8.816], ["Ti", 1.667, 8.704, 8.816], ["Ti", 2.22, 11.608, 8.816], ["Ti", 2.773, 0.963, 8.816], ["Ti", 3.326, 3.866, 8.816], ["Ti", 3.879, 6.769, 8.816], ["Ti", 4.432, 9.672, 8.816], ["Ti", 4.985, 12.575, 8.816], ["Ti", 5.538, 1.93, 8.816], ["Ti", 6.091, 4.834, 8.816], ["Ti", 6.644, 7.737, 8.816], ["Ti", 7.197, 10.64, 8.816], ["Ti", 0.545, 11.94, 6.5], ["Ti", 1.098, 1.295, 6.5], ["Ti", 1.651, 4.199, 6.5], ["Ti", 2.204, 7.102, 6.5], ["Ti", 2.757, 10.005, 6.5], ["Ti", 3.31, 12.908, 6.5], ["Ti", 3.863, 2.263, 6.5], ["Ti", 4.416, 5.166, 6.5], ["Ti", 4.97, 8.07, 6.5], ["Ti", 5.523, 10.973, 6.5], ["Ti", 6.076, 0.328, 6.5], ["Ti", 6.629, 3.231, 6.5], ["Ti", 7.182, 6.134, 6.5], ["Ti", 7.735, 9.037, 6.5], ["Mo", 1.704, 1.781, 24.837], ["Mo", 4.284, 2.684, 24.837], ["Mo", 6.865, 3.587, 24.837], ["Mo", 1.704, 4.491, 24.837], ["Mo", 4.284, 5.394, 24.837], ["Mo", 6.865, 6.297, 24.837], ["Mo", 1.704, 7.2, 24.837], ["Mo", 4.284, 8.103, 24.837], ["Mo", 6.865, 9.007, 24.837], ["Mo", 1.704, 9.91, 24.837], ["Mo", 4.284, 10.813, 24.837], ["Mo", 6.865, 11.716, 24.837], ["Mo", 1.704, 12.62, 24.837], ["Mo", 4.284, 13.523, 24.837], ["Mo", 6.865, 0.878, 24.837], ["Mo", 0.413, 2.684, 27.069], ["Mo", 2.994, 3.587, 27.069], ["Mo", 5.575, 4.491, 27.069], ["Mo", 0.413, 5.394, 27.069], ["Mo", 2.994, 6.297, 27.069], ["Mo", 5.575, 7.2, 27.069], ["Mo", 0.413, 8.103, 27.069], ["Mo", 2.994, 9.007, 27.069], ["Mo", 5.575, 9.91, 27.069], ["Mo", 0.413, 10.813, 27.069], ["Mo", 2.994, 11.716, 27.069], ["Mo", 5.575, 12.62, 27.069], ["Mo", 0.413, 13.523, 27.069], ["Mo", 2.994, 0.878, 27.069], ["Mo", 5.575, 1.781, 27.069], ["Ti", 0.09, -0.004, 13.525], ["Ti", 0.575, 2.892, 13.526], ["Ti", 1.027, 5.769, 13.485], ["Ti", 1.606, 8.649, 13.447], ["Ti", 2.319, 11.613, 13.483], ["Ti", 2.841, 0.949, 13.526], ["Ti", 3.301, 3.85, 13.507], ["Ti", 3.766, 6.722, 13.493], ["Ti", 4.457, 9.657, 13.415], ["Ti", 5.079, 12.576, 13.525], ["Ti", 5.586, 1.919, 13.52], ["Ti", 6.034, 4.806, 13.493], ["Ti", 6.534, 7.669, 13.485], ["Ti", 7.276, 10.65, 13.439], ["Ti", 0.574, 11.967, 11.212], ["Ti", 1.119, 1.313, 11.222], ["Ti", 1.644, 4.202, 11.196], ["Ti", 2.175, 7.088, 11.179], ["Ti", 2.717, 10.006, 11.213], ["Ti", 3.345, 12.918, 11.224], ["Ti", 3.883, 2.277, 11.211], ["Ti", 4.398, 5.169, 11.192], ["Ti", 4.93, 8.04, 11.193], ["Ti", 5.52, 11.002, 11.206], ["Ti", 6.099, 0.334, 11.227], ["Ti", 6.64, 3.236, 11.204], ["Ti", 7.158, 6.132, 11.18], ["Ti", 7.682, 9.013, 11.211], ["Mo", 5.537, 12.606, 18.187], ["Mo", 0.374, 13.515, 18.188], ["Mo", 2.962, 0.873, 18.183], ["Mo", 5.553, 1.785, 18.176], ["Mo", 0.405, 2.69, 18.17], ["Mo", 3.001, 3.594, 18.155], ["Mo", 5.596, 4.494, 18.147], ["Mo", 0.449, 5.397, 18.141], ["Mo", 3.042, 6.299, 18.14], ["Mo", 5.629, 7.199, 18.142], ["Mo", 0.462, 8.102, 18.149], ["Mo", 3.024, 8.999, 18.159], ["Mo", 5.583, 9.9, 18.166], ["Mo", 0.395, 10.805, 18.175], ["Mo", 2.961, 11.7, 18.184], ["Mo", 4.28, 13.518, 20.385], ["Mo", 6.86, 0.877, 20.382], ["Mo", 1.7, 1.783, 20.376], ["Mo", 4.282, 2.689, 20.37], ["Mo", 6.866, 3.595, 20.365], ["Mo", 1.707, 4.499, 20.361], ["Mo", 4.29, 5.4, 20.358], ["Mo", 6.871, 6.301, 20.36], ["Mo", 1.709, 7.201, 20.365], ["Mo", 4.289, 8.101, 20.372], ["Mo", 6.868, 9.001, 20.378], ["Mo", 1.704, 9.902, 20.386], ["Mo", 4.284, 10.804, 20.388], ["Mo", 6.864, 11.707, 20.388], ["Mo", 1.701, 12.613, 20.388], ["Mo", 2.993, 0.88, 22.605], ["Mo", 5.575, 1.784, 22.602], ["Mo", 0.415, 2.687, 22.6], ["Mo", 2.997, 3.59, 22.599], ["Mo", 5.578, 4.492, 22.598], ["Mo", 0.416, 5.394, 22.599], ["Mo", 2.996, 6.296, 22.599], ["Mo", 5.577, 7.198, 22.601], ["Mo", 0.414, 8.1, 22.603], ["Mo", 2.994, 9.002, 22.604], ["Mo", 5.574, 9.906, 22.605], ["Mo", 0.412, 10.81, 22.606], ["Mo", 2.993, 11.715, 22.606], ["Mo", 5.573, 12.619, 22.606], ["Mo", 0.412, 13.523, 22.606], ["Ti", 1.877, 7.179, 15.886], ["Ti", 4.457, 8.1, 15.898], ["Ti", 6.984, 9.03, 15.905], ["Ti", 1.734, 9.948, 15.92], ["Ti", 4.247, 10.845, 15.938], ["Ti", 6.765, 11.772, 15.941], ["Ti", 1.591, 12.661, 15.967], ["Ti", 4.203, 13.519, 16.011], ["Ti", 6.787, 0.877, 15.99], ["Ti", 1.623, 1.761, 15.979], ["Ti", 4.228, 2.638, 15.927], ["Ti", 6.844, 3.541, 15.909], ["Ti", 1.726, 4.453, 15.888], ["Ti", 4.365, 5.36, 15.879], ["Ti", 7.001, 6.266, 15.876]]}, "run_times": ["r²SCAN relaxation of a bulk crystal, in our DFT code, 2 runs (1 to 2 atoms): 4 to 5 s each on 8 vCPUs (AMD EPYC).", "r²SCAN relaxation of the bulk crystals on their common plane lattice, in our DFT code (2 atoms): 37 s on 16 vCPUs (AMD EPYC).", "search for the stack's forms with the learned potentials PET-MAD-XS and PET-MAD, 2 runs (146 atoms): 469 to 527 s each on 16 vCPUs (AMD EPYC).", "r²SCAN relaxation of the stack, in our DFT code, 3 runs (145 to 146 atoms): 257 to 1,471 s each on 32 vCPUs (AMD EPYC, Intel Xeon).", "r²SCAN single point of a strained bulk crystal, in our DFT code (2 atoms): 33 s on 16 vCPUs (AMD EPYC).", "r²SCAN single point, in our DFT code, 2 runs (146 atoms): 360 to 568 s each on one H100.", "r²SCAN relaxation of the stack, in our DFT code (146 atoms): 140 s on one H100.", "r²SCAN relaxation of one of the parted halves, in our DFT code, 3 runs (70 to 75 atoms): 290 to 694 s each on 16 vCPUs (Intel Xeon, Intel Xeon Platinum 8488C).", "r²SCAN single point, in our DFT code, 3 runs (70 to 75 atoms): 1,180 to 4,591 s each on 16 vCPUs (AMD EPYC, Intel Xeon).", "PBEsol relaxation of a bulk crystal, in our DFT code (2 atoms): 9 s on 16 vCPUs (AMD EPYC).", "PBEsol relaxation of a bulk crystal, in our DFT code (1 atoms): 6 s on 8 vCPUs (AMD EPYC).", "PBEsol single point, in our DFT code, 2 runs (70 to 75 atoms): 890 to 5,389 s each on 16 vCPUs (AMD EPYC 9755, Intel Xeon Platinum 8488C).", "RPBE relaxation of a bulk crystal, in our DFT code (2 atoms): 10 s on 16 vCPUs (AMD EPYC).", "RPBE relaxation of a bulk crystal, in our DFT code (1 atoms): 6 s on 8 vCPUs (AMD EPYC).", "RPBE single point, in our DFT code, 2 runs (70 to 75 atoms): 339 to 1,092 s each on 16 vCPUs (AMD EPYC, Intel Xeon 6975P-C).", "PBEsol single point, in our DFT code (146 atoms): 55 s on one H100.", "RPBE single point, in our DFT code (146 atoms): 36 s on one H100.", "PBEsol single point of a strained bulk crystal, in our DFT code (2 atoms): 19 s on 16 vCPUs (AMD EPYC).", "RPBE single point of a strained bulk crystal, in our DFT code (2 atoms): 57 s on 16 vCPUs (Intel Xeon).", "r²SCAN transmission in our DFT code, 2 runs (291 atoms): 183 to 591 s each on one H100.", "PBEsol transmission in our DFT code (291 atoms): 365 s on one H100.", "LDA transmission in our DFT code (291 atoms): 425 s on one H100."]}